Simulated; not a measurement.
{"formula": "BaSr3F8", "space_group": "Pm-3m", "property": "self-trapping of a carrier as a small polaron", "of": {"carrier": "electron"}, "method": {"name": "r²SCAN supercell at one k-point, searched from several distortions in PBEsol, with the carrier's self-interaction avoided by taking its energy from an orbital of the distorted, neutral cell and its forces from a run with a twentieth of it, and corrected for the cell's size", "program": "VASP 6.6.1, with our DFT code for the permittivities, and pydefect 0.10.1 for the correction", "known_error": "In 34 cases in oxides and halides, of which only three were free holes, it agreed with measurement on whether a carrier traps itself."}, "notes": ["The supercell has 48 atoms, and its images lie 10.2 Å apart. In that cell, at one mean-value k-point, away from Γ, VASP relaxed two starting distortions with PBEsol, and then with r²SCAN the lowest that stayed localised. In r²SCAN, at that k-point, the undistorted cell's lowest empty orbital is 42% on F, 41% on Sr and 16% on Ba, counting only what lies within spheres about the atoms, which would miss much of it if it is s-like. The electron's level is the energy of the lowest empty orbital of the distorted, neutral cell.", "The remaining notes are on the crystal's structure and ground state.", "The gap of a halide in r²SCAN is typically 25 to 35% too narrow, by our tests."], "caution": "Some of these results are doubtful; see the notes after them.", "structure": {"cell": {"a": 5.894}, "sites": [["Ba", "1a", 0, 0, 0], ["Sr", "3c", 0, 0.5, 0.5], ["F", "8g", 0.2574, 0.2574, 0.2574]], "relaxed_in": "r²SCAN", "starting_structure": "a calculated one from the Alexandria database"}, "values": {"trapping_energy_eV": null}, "ground_state": {"method": "r²SCAN", "program": "our DFT code", "energy_above_hull_meV_per_atom": 14, "magnetic_order": "none"}, "notes_on_the_results": {"notes": ["The numbers below aren't settled, and the electron may not be trapped at all, since it is spread over many atoms, and bound only by the correction for the cell's size.", "The electron traps itself, and gains 0.40 eV over a free one at the conduction-band bottom. Its level lies 1.84 eV below that edge, and the distortion costs 1.44 eV of that. But here the electron lies on a row of Ba atoms, 5.68 to 6.10 Å apart, that runs right through the supercell and its images, though the correction for the cell's size takes it for a point charge. So its shape and its level's depth can't be trusted, and its gain is probably too large. In Ca₃SrO₄, the one oxide whose holes we tested for this, in PBEsol, larger cells lowered the gain by up to 0.1 eV.", "17% of its orbital is on one Ba, with 17% on another Ba and 33% in all on four Sr, up to 5.7 Å away. The first Ba's 8 bonds to F, of 2.64 Å, change by between −0.01 and +0.05 Å.", "These energies already include pydefect's correction for the cell's small size, mostly for the ions' polarisation beyond it. It lowers the electron's energy by 0.67 eV and deepens its level by 1.32 eV, but those parts depend on the supercell, and only the totals belong to the crystal. The correction uses a high-frequency permittivity of 2.2, and a static permittivity of 7.0.", "Hopping barrier: not settled, since at a hop's midpoint the carrier spreads too far for this cell to show whether it is still bound."]}, "run_times": {"this_property": ["Our DFT code, r²SCAN single point (12 atoms, 54 k-points): 6 s on 4 vCPUs (AMD EPYC).", "Our DFT code, r²SCAN DFPT Γ-point phonons, permittivity and Born charges with their ground state (12 atoms, 54 k-points, further k-points of its own for the field's response): 15 s on 16 vCPUs (AMD EPYC).", "pydefect, finite-size charge corrections, 2 runs: 3 to 4 s each on 4 vCPUs (AMD EPYC)."]}}